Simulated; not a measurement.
{"formula": "Li6WP4", "space_group": "P6_3mc", "property": "relaxed structure and formation energy", "method": {"name": "r²SCAN", "program": "dft", "known_error": "On compounds other than oxides and halides in our tests, it missed measured formation enthalpies by 0.06 eV per atom and volumes by 1.6% on average. Its competing phases and elements may have used any of our builds. Put on one zero, their energies agreed within 0.13 meV per atom in nine of ten, but about one magnetic run in fifty ended in another state."}, "notes": ["A learned potential took the relaxation's first steps, and DFT finished it. No distortion of lower symmetry was looked for, except any that an order of spins or orbitals brings, so the crystal may be unstable against one.", "The values with spin–orbit coupling rest on a further run, with no atom moved. All the others leave it out.", "The hull is built from a list of measured and predicted phases of these elements, in the same method. Most of those were relaxed by a learned potential and then loosely by DFT, which in a few left the potential's cell as it was.", "In our tests the cohesive energies of 22 transition metals missed by 0.4 eV per atom on average, and a compound carries its elements' errors in proportion.", "A label such as Li1 counts that element's sites, in the structure's order.", "The formation energy is relative to bcc Li, bcc W and black P (measured enthalpies usually start from red P or else from white P, which lies higher).", "Our list of phases has no other structure of this formula, so none was compared.", "The gap in r²SCAN is typically 20 to 30% too narrow, by our tests."], "values": {"formation_energy_eV_per_atom": -0.686, "energy_above_hull_meV_per_atom": 9, "cohesive_energy_eV_per_atom": 3.5, "band_gap_eV": 1.49, "gap_is_direct": true, "least_direct_gap_eV": 1.49, "density_g_per_cm3": 2.99, "volume_Å3_per_atom": 17.63, "magnetic_order": "none", "formation_energy_with_spin_orbit_eV_per_atom": -0.681, "band_gap_with_spin_orbit_eV": 1.46, "least_direct_gap_with_spin_orbit_eV": 1.48, "dimensions_of_bonding": 3, "is_polar": true, "nearest_neighbours_Å": {"W–P": 2.28, "Li–P": 2.55}, "neighbours": {"Li1": "4 P (2 at 2.55, 1 at 2.57 and 1 at 2.60 Å) [LiP₄, with angles of 92, 108, 109 and 126°]", "Li2": "5 P (1 at 2.59, 2 at 2.67 and 2 at 3.03 Å), 2 Li at 2.93 Å and 2 W at 3.02 and 3.08 Å [1 more P at 3.26 Å]", "W": "4 P (3 at 2.28 and 1 at 2.29 Å) [WP₄ tetrahedron]", "P1": "1 W at 2.29 Å and 6 Li (3 at 2.59 and 3 at 2.60 Å)", "P2": "1 W at 2.28 Å and 7 Li (5 at 2.55 to 2.67 and 2 at 3.03 Å)"}, "lowest_mixture_of_other_formulas": [{"formula": "Li3P", "space_group": "P6_3/mmc", "share_of_atoms": 0.727, "formation_energy_eV_per_atom": -0.799, "structure_is_from": "the Materials Project"}, {"formula": "WP2", "space_group": "P-6m2", "share_of_atoms": 0.273, "formation_energy_eV_per_atom": -0.421, "structure_is_from": "our own calculations"}], "energy_above_that_mixture_meV_per_atom": 9}, "structure": {"cell": {"a": 8.299, "c": 6.503}, "sites": [["Li", "6c", 0.1555, 0.8445, 0], ["Li", "6c", 0.4643, 0.5357, 0.3445], ["W", "2b", "1/3", "2/3", 0.7194], ["P", "2b", "1/3", "2/3", 0.0719], ["P", "6c", 0.1827, 0.8173, 0.6093]], "relaxed_in": "r²SCAN", "before_relaxation": {"source": "a guess, made by putting other elements into another crystal's structure, and relaxing or resizing it with learned potentials", "space_group": "P6_3mc", "cell": {"a": 8.307, "c": 6.499}, "sites": [["Li", "6c", 0.1537, 0.8463, 0], ["Li", "6c", 0.4635, 0.5365, 0.3447], ["W", "2b", "1/3", "2/3", 0.7234], ["P", "2b", "1/3", "2/3", 0.075], ["P", "6c", 0.1831, 0.8169, 0.6093]]}}, "notes_on_the_results": {"notes": ["Through its 4 P, Li1 shares edges with 4 Li and 1 W, and corners with 15 Li (Li–P–Li 99 to 155°) and 2 W. Through its 5 P, Li2 shares edges with 8 Li and 2 W, and corners with 13 Li (Li–P–Li 112 to 155°) and 1 W. Through its 4 P, W shares edges with 9 Li, and corners with 9 Li.", "The relaxed crystal is itself among the listed phases, one built by analogy with a form of Na₆WP₄.", "No moments survive from a start with parallel spins.", "The band gap is direct, at Γ."]}, "run_times": {"relaxation_and_ground_state": ["The learned potential PET-MAD, first guess at the structure, which DFT may not use (22 atoms): 10 s on 4 vCPUs (AMD EPYC).", "r²SCAN single point, 3 runs (22 atoms): from 9 s (3×3×3 k-mesh) to 25 s (150 k-points) on 4 vCPUs (Intel Xeon), summing to 57 s.", "r²SCAN relaxation (22 atoms, 36 k-points, 5 steps): 23 s on 4 vCPUs (Intel Xeon).", "r²SCAN single point with band energies, 2 runs (22 atoms, 36 k-points): 7 s (bands at 23 k-points) and 14 s (bands at 44 k-points) on 16 vCPUs (Intel Xeon).", "r²SCAN+SOC single point with band energies (22 atoms, 3×3×3 k-mesh, bands at 9 k-points): 13 s on 16 vCPUs (Intel Xeon).", "Together these used 15 vCPU-minutes."]}}